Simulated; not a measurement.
{"formula": "Sc3I7Br", "space_group": "P3m1", "property": "orbital make-up of the electronic states", "method": {"name": "r²SCAN+rVV10, with Löwdin's projections of the states", "program": "our DFT code", "known_error": "In our tests on 61 crystals, our DFT code and VASP agreed within 0.05 eV on a centre and 1 point on a share nine times in ten, but another choice of orbitals often changes a share by 10 to 60% of itself, and typically moves a centre by 0.1 eV, or by 0.3 for an early metal's d and 0.7 for a metal's p."}, "notes": ["Our DFT code projects the states on free atoms' orbitals, made orthogonal by Löwdin's method, and our own script averages over energy, so counts and shares are approximate.", "A shell's centre is the mean energy of the middle 80% of its filled states, over all its element's atoms, and its marks are the means around their 10% and 90% points. Its count includes its share of the bonds, so a formally empty shell has one too.", "Energies are from the Fermi level, and states are counted down to −17 eV. A shell may have gaps between its marks, so its centre is a mean and needn't be a level. Weight in a distant band can pull a mark far out, and the centre too.", "Densities of states are of both spins, and are converged to about 5%, except beside narrow peaks and in dips. Those at the Fermi level are averaged over about 0.1 eV, so beside a steep edge they take in its tail.", "The rest of the states lies in shells that aren't named, such as most elements' outer s, or in no orbital, as between the atoms. Most metals' empty p shells aren't projected on, so their neighbours' counts and shares take in part of that weight.", "The d shell of Sc is wide enough to take in part of the neighbours' states, so its weight in the filled states and at the Fermi level can be too high.", "These states are calculated without spin–orbit coupling, which would split Br 4p and I 5p.", "The remaining notes are on the crystal's structure and ground state.", "Without a U, r²SCAN+rVV10 can turn an insulating oxide or halide with moments into a metal.", "r²SCAN+rVV10 can give a metal moments that are too large, or that the real one lacks, and can choose the wrong order."], "caution": "The crystal's structure or ground state is in some doubt; see the notes after the results.", "values": {"filled_shells": {"Sc 3d": {"electrons_per_atom": 1.7, "centre_eV": -3.67, "lower_mark_eV": null, "upper_mark_eV": -0.1}, "I 5p": {"electrons_per_atom": 5.3, "centre_eV": -3.83, "lower_mark_eV": -5.3, "upper_mark_eV": -2.4}, "Br 4p": {"electrons_per_atom": 5.4, "centre_eV": -5.51, "lower_mark_eV": -6.0, "upper_mark_eV": -4.0}}, "states_at_the_fermi_level_per_eV_per_atom": 0.38, "mean_states_per_eV_per_atom_in_ranges_from_the_fermi_level": {"−1.5 to 0 eV": 0.061, "−0.3 to 0 eV": 0.3, "0 to 0.3 eV": 0.39, "0 to 1.5 eV": 1.03}, "shares_at_the_fermi_level_percent": {"Sc 3d": 89, "I 5p": 6, "Br 4p": 1, "the rest": 5}, "states_at_the_fermi_level_per_eV_per_atom_of_its_element": {"Sc 3d": 1.24, "I 5p": 0.033, "Br 4p": 0.054}}, "structure": {"cell": {"a": 8.14, "c": 6.771}, "sites": [["Sc", "3d", 0.169, 0.831, 0], ["I", "1a", 0, 0, 0.2555], ["I", "3d", 0.4988, 0.5012, 0.2508], ["I", "3d", 0.8337, 0.1663, 0.7544], ["Br", "1b", "1/3", "2/3", 0.777]], "relaxed_in": "r²SCAN+rVV10", "starting_structure": "a calculated one from the Alexandria database"}, "ground_state": {"method": "r²SCAN+rVV10", "program": "our DFT code", "energy_above_hull_meV_per_atom": 15, "magnetic_order": "ferromagnetic", "kind_of_order_is_decided_in_this_method": false}, "notes_on_the_results": {"notes": ["Part of Sc 3d lies far down, among the s bands, which pull its lower mark down to −8.2 eV, so that isn't given as a value.", "Within 1.5 eV of the Fermi level the density of states, per eV and atom and averaged over about 0.1 eV, is highest (2.17) at +0.95 eV. It stays above half of that from +0.68 to +1.13 eV. Unaveraged, it is under 0.002, as in a gap or a very light band, from about −2.07 to −0.27 eV.", "The remaining notes are on the crystal's structure and ground state.", "The magnetic order is undecided, since the lowest states are too close to rank with confidence.", "The ground state's Fermi level lies about 0.2 eV above a gap of about 1.8 eV, with 1 electron between them for every 11 atoms."]}, "run_times": {"this_property": ["Our DFT code, r²SCAN+rVV10 single point with density of states (11 atoms, 150 k-points, 10×10×10 k-mesh for the density of states, spin-polarised): 2.8 min on 16 vCPUs (Intel Xeon)."]}}